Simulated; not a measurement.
{"formula": "Fe3O2F4", "space_group": "Pm", "property": "magnetic ordering temperature, exchange couplings and magnons", "method": {"name": "r²SCAN+U (U = 2.5 eV on Fe) fit to collinear orders' energies, with a classical Monte Carlo", "program": "The DFT code and UppASD 6.0.2", "known_error": "On oxides and fluorides with a U it was mostly too low, and came within a quarter of the measured ordering temperature for 7 of 9 in our first test but only 1 of 11 in a second, where it gave 0.1 to 2 times the measured one, and it was far too high for a ferromagnetic iodide."}, "notes": ["These values belong to the calculated collinear order, which may well not be the real one, and another order would have others.", "The couplings are from the energies of collinear orders, with the relaxed crystal held. 25 runs were made, in cells of up to 36 atoms. The k-meshes have 54 to 108 points.", "The Curie–Weiss temperature is much rougher than an ordering temperature, and can have the wrong sign where couplings compete.", "A coupling's neighbours are the number of such pairs that an atom of its first site has, on average.", "With a U the couplings and magnons may still be too strong. Classical spins order too low, which can hide that in the temperature.", "An element's sites are numbered as they come in the structure.", "The remaining notes are on the crystal's structure and ground state.", "In our tests on five chlorides and bromides, the gap in r²SCAN with a U was up to 1.5 eV too narrow. We have tested no fluoride, whose gap may be several eV too narrow.", "r²SCAN+U can choose the wrong magnetic order, or give one to a crystal that really has none."], "caution": "Some of these results are doubtful; see the notes after them.", "structure": {"cell": {"a": 4.668, "b": 9.373, "c": 4.689, "beta": 90.69}, "sites": [["Fe", "1a", 0, 0, 0], ["Fe", "1b", 0.4565, 0.5, 0.5021], ["Fe", "2c", 0.0063, 0.3244, 0.9533], ["Fe", "2c", 0.4479, 0.1772, 0.456], ["O", "2c", 0.1779, 0.1562, 0.1704], ["O", "2c", 0.2944, 0.3332, 0.6604], ["F", "1a", 0.2802, 0, 0.6658], ["F", "1a", 0.6695, 0, 0.2729], ["F", "1b", 0.1968, 0.5, 0.1698], ["F", "1b", 0.7897, 0.5, 0.762], ["F", "2c", 0.6832, 0.3344, 0.2668], ["F", "2c", 0.7708, 0.1493, 0.7549]], "relaxed_in": "r²SCAN+U (U = 2.5 eV on Fe)", "starting_structure": "a calculated one from the Materials Project"}, "values": {"curie_temperature_K": null, "mean_field_temperature_K": null, "curie_weiss_temperature_K": -772, "model_keeps_the_order": null, "magnon_bandwidth_meV": null, "mean_spins_with_what_they_induce_μB": {"Fe1": 5.0, "Fe2": 5.0, "Fe3": 4.0, "Fe4": 5.0}, "chief_couplings": [{"pair": "Fe2–Fe4", "distance_Å": 3.03, "neighbours": 2, "spins": "parallel", "J_meV": -39.7}, {"pair": "Fe1–Fe3", "distance_Å": 3.05, "neighbours": 2, "spins": "parallel", "J_meV": -5.1}, {"pair": "Fe1–Fe4", "distance_Å": 3.41, "neighbours": 2, "spins": "opposed", "J_meV": -86.5}, {"pair": "Fe1–Fe4", "distance_Å": 3.71, "neighbours": 2, "spins": "opposed", "J_meV": -5.6}, {"pair": "Fe1–Fe4", "distance_Å": 3.76, "neighbours": 2, "spins": "opposed", "J_meV": -6.9}, {"pair": "Fe1–Fe4", "distance_Å": 3.97, "neighbours": 2, "spins": "opposed", "J_meV": -6.5}, {"pair": "Fe3–Fe4", "distance_Å": 3.4, "neighbours": 1, "spins": "opposed", "J_meV": -22.8}, {"pair": "Fe3–Fe4", "distance_Å": 3.42, "neighbours": 1, "spins": "opposed", "J_meV": -45.0}, {"pair": "Fe3–Fe4", "distance_Å": 3.74, "neighbours": 1, "spins": "opposed", "J_meV": -4.5}, {"pair": "Fe3–Fe4", "distance_Å": 3.79, "neighbours": 1, "spins": "opposed", "J_meV": -8.8}, {"pair": "Fe2–Fe3", "distance_Å": 3.42, "neighbours": 2, "spins": "opposed", "J_meV": -43.3}, {"pair": "Fe2–Fe3", "distance_Å": 3.69, "neighbours": 2, "spins": "opposed", "J_meV": -9.7}, {"pair": "Fe2–Fe3", "distance_Å": 4.01, "neighbours": 2, "spins": "opposed", "J_meV": -8.8}]}, "ground_state": {"method": "r²SCAN+U", "program": "dft", "energy_above_hull_meV_per_atom": 40, "magnetic_order": "ferrimagnetic"}, "notes_on_the_results": {"notes": ["They are fitted to E = −Σ J e·e over pairs of unit vectors, so a positive J favours parallel spins. There are 16 couplings, out to 4.0 Å, which take in those of longer bonds. Of the couplings, 3 are too small to tell from none, and taken as none. The fit misses the energies by 1.5 meV per spin, where those energies span 170 meV per spin.", "All of one atom's couplings add up to: Fe1 +201, Fe2 +44.3, Fe3 +138, Fe4 +147 meV. In such a sum each counts as positive where it favours this order. In the model, parallel spins lie 166 meV per spin above this order, with the structure held.", "Cooled in UppASD, the model ends in a spiral or canted state, 0.53 meV per spin below this order. That gain is 0.8% of the cooled state's energy. In that state the Fe2–Fe4 pairs at 3.03 Å that are parallel in this order have a mean cosine of +0.47, and the Fe2–Fe3 pairs at 3.42 Å that are opposed in this order have a mean cosine of −0.82. The gain is under twice what the fit misses its own energies by, so it doesn't show which state is really lower.", "In a classical Monte Carlo (UppASD) the cooled state orders at 241 K, against 650 K in mean field. Since that state isn't the collinear order that was calculated, neither of its temperatures is given as a value. In a ferrimagnet the Curie–Weiss temperature describes only the susceptibility far above the transition, and says little about the transition itself.", "With the same couplings, quantum spins that all had one S would have mean-field and Curie–Weiss temperatures (S + 1)/S times as large as these classical ones. But the model's moments differ in size, and if the real spins do too, no such factor holds."]}, "run_times": {"this_property": ["r²SCAN+U single point, 25 runs (spin-polarised): from 23 s (18 atoms, 108 k-points) to 1.8 min (36 atoms, 54 k-points) on 16 vCPUs, summing to 23 min.", "UppASD, classical Heisenberg Monte Carlo temperature scan with the model's ground state (6 spins and 26 couplings per cell, supercells of some thousands of spins): 37 s on 16 vCPUs (AMD EPYC).", "Together these used 6.2 vCPU-hours."]}}